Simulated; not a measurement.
{"formula": "Ag2GeSiSe4", "space_group": "Pmn2_1", "property": "orbital make-up of the electronic states", "method": {"name": "r²SCAN+rVV10, with Löwdin's projections of the states", "program": "our DFT code", "known_error": "In our tests on 61 crystals, our DFT code and VASP agreed within 0.05 eV on a centre and 1 point on a share nine times in ten, but another choice of orbitals often changes a share by 10 to 60% of itself, and typically moves a centre by 0.1 eV, or by 0.3 for an early metal's d and 0.7 for a metal's p."}, "notes": ["Our DFT code projects the states on free atoms' orbitals, made orthogonal by Löwdin's method, and our own script averages over energy, so counts and shares are approximate.", "A shell's centre is the mean energy of the middle 80% of its filled states, over all its element's atoms, and its marks are the means around their 10% and 90% points. Its count includes its share of the bonds, so a formally empty shell has one too.", "The shares of the highest filled and the lowest empty state are means over any states that are degenerate with them. Those within 0.3 eV can differ, since a flatter band nearby can outweigh that state.", "The rest of the states lies in shells that aren't named, such as most elements' outer s, or in no orbital, as between the atoms. Most metals' empty p shells aren't projected on, so their neighbours' counts and shares take in part of that weight.", "These states are calculated without spin–orbit coupling, which would split Se 4p.", "The remaining notes are on the crystal's structure and ground state.", "r²SCAN+rVV10 puts Cu's and Ag's filled d levels too high, so such a compound's gap is typically 0.6 to 1.1 eV too narrow, and can close."], "values": {"filled_shells": {"Ag 4d": {"electrons_per_atom": 9.9, "centre_eV": -3.34, "lower_mark_eV": -4.5, "upper_mark_eV": -1.6}, "Ge 4s": {"electrons_per_atom": 1.8, "centre_eV": -7.0, "lower_mark_eV": -11.0, "upper_mark_eV": -1.2}, "Ge 4p": {"electrons_per_atom": 2.0, "centre_eV": null, "lower_mark_eV": null, "upper_mark_eV": -0.9}, "Si 3p": {"electrons_per_atom": 2.3, "centre_eV": null, "lower_mark_eV": null, "upper_mark_eV": -1.8}, "Se 4p": {"electrons_per_atom": 4.6, "centre_eV": -3.05, "lower_mark_eV": -6.2, "upper_mark_eV": -0.6}}, "shares_within_0.3_eV_of_the_valence_band_top_percent": {"Se 4p": 68, "Ag 4d": 15, "Ge 4p": 7, "Ge 4s": 5, "Si 3p": 1, "the rest": 4}, "shares_within_0.3_eV_of_the_conduction_band_bottom_percent": {"Ge 4p": 43, "Se 4p": 19, "Si 3p": 9, "Ag 4d": 2, "Ge 4s": 2, "the rest": 26}, "shares_of_the_highest_filled_state_percent": {"Se 4p": 66, "Ge 4p": 11, "Ag 4d": 10, "Ge 4s": 9, "Si 3p": 1, "the rest": 3}, "shares_of_the_lowest_empty_state_percent": {"Ge 4p": 51, "Se 4p": 17, "Si 3p": 5, "Ag 4d": 2, "Ge 4s": 2, "the rest": 24}}, "structure": {"cell": {"a": 9.203, "b": 6.712, "c": 6.356}, "sites": [["Ag", "4b", 0.253, 0.2, 0], ["Ge", "2a", 0, 0.2827, 0.4635], ["Si", "2a", 0, 0.6548, 0.9952], ["Se", "2a", 0, 0.3349, 0.8665], ["Se", "2a", 0, 0.6455, 0.3615], ["Se", "4b", 0.2101, 0.8092, 0.9084]], "relaxed_in": "r²SCAN+rVV10", "starting_structure": "a calculated one from the Alexandria database"}, "ground_state": {"method": "r²SCAN+rVV10", "program": "our DFT code", "energy_above_hull_meV_per_atom": 54, "magnetic_order": "none"}, "notes_on_the_results": {"notes": ["Part of Ge 4p lies far down, among the s bands, which pull its lower mark down to −11.6 eV, and can pull its centre too, which comes out at −3.94 eV, so neither is given as a value.", "Part of Si 3p lies far down, among the s bands, which pull its lower mark down to −13.4 eV, and can pull its centre too, which comes out at −6.27 eV, so neither is given as a value.", "Energies are from the valence-band top, and states are counted down to −12 eV, or −17 for Ge 4s, Ge 4p, Si 3p and Se 4p. A shell may have gaps between its marks, so its centre is a mean and needn't be a level. Weight in a distant band can pull a mark far out, and the centre too."]}, "run_times": {"this_property": ["Our DFT code, r²SCAN+rVV10 single point with density of states (16 atoms, 48 k-points, 486-point k-mesh for the density of states): 78 s on 16 vCPUs (AMD EPYC)."]}}